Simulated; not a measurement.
{"material": "amorphous SiO₂/largely crystalline HfO₂ with an oxide layer of Nb, at 3.6×10¹⁴ cations/cm²", "family": "thinner and thicker dipole layers between amorphous silica and largely crystalline hafnia", "design": {"dopant": "Nb", "codopant": null, "share": 50, "cations": 4}, "added_cations_1e14_per_cm2": {"Nb": 3.63}, "method": "Learned potentials made this structure. NEP89 quenched the two films, and PET-MAD relaxed them, and then, with every mass set to 25 u, melted the middle of the stack at 5000 K, held it at 3200 K for 4.5 ps, cooled it to 1400 K in 9 ps and then to 100 K, and relaxed it. r²SCAN at 500 eV (PAW, Γ point, dipole correction) then relaxed it for up to 12 steps, towards 0.12 eV/Å. Atoms tagged 0 stayed where the potentials put them, and those tagged 2 moved as one body. The undoped stacks' and crystalline oxides' values were calculated beforehand in the DFT code, with the same PAW files. A threshold shift is the vacuum step of a blank, which is the same stack with a layer of HfO₂, less this stack's. The blank's layer has as many cations as this one. What HSE06 adds to the blank is taken from a blank with eight. No cell was tested for whether bonds still join the silica to the hafnia.", "check_against_measurements": "At this dose the method failed its check. With La, Al and Y, mean shifts from the blank were 0.165 V off, where predicting no shift gives 0.166, though the three came out in the measured order. From the stack with no layer, which wasn't the check's zero, they were 0.05 V off. The measured values were interpolated or scaled from other doses, and the other elements and quantities are unchecked at this one. No measured shift was compared for Nb.", "limits": "There is no silicon channel, gate metal or fixed charge, and the layer was put at the interface by hand. The potentials have no explicit long-range electrostatics. PET-MAD's energies favour large dipoles more than r²SCAN's do, so it probably exaggerates differences between layers. The slab's free faces can set its gap. The melt's height is fixed by an assumed volume for each oxide, which the added thickness mostly repeats.", "note": "This is one small glass. Its step scatters from glass to glass by 0.6 to 1.2 V, depending on the layer, so only the mean of many is a prediction. A state's shares are as the DFT code divides it among the atoms, and another division would give other shares.", "zero_of_the_shifts": "The blank only adds HfO₂ to HfO₂, which should shift nothing, yet its vacuum step lies 0.21 ± 0.05 V from that of the stack with no layer, for an unknown cause. So the zero of these shifts is unsure by about that much, and those from the blank were mostly more negative than the measured ones.", "threshold_shift_of_all_cells_V": {"mean": -0.245, "standard_error": 0.067, "cells": 128, "mean_from_the_stack_with_no_layer": -0.032}, "r2SCAN": {"vacuum_step_hafnia_less_silica_eV": -0.742, "slab_gap_eV": 2.944, "highest_filled_state_shares": {"O": 0.95, "Si": 0.0, "Hf": 0.05, "Nb": 0.0}, "lowest_empty_state_shares": {"O": 0.3, "Si": 0.01, "Hf": 0.01, "Nb": 0.68}, "threshold_shift_V": 0.079, "largest_force_left_eV_per_angstrom": 0.103, "dopants": {"Nb": {"effective_coordination_number": 4.61, "oxygen_bond_angstrom": 1.912, "share_of_its_oxygens_on_Si": 0.41, "share_of_its_oxygens_on_Hf": 0.53}}, "Si_O_Si_bridges": 41, "oxygens_on_one_Si": 14, "O_O_bonds": 0}, "structure_from_the_learned_potentials": {"cell_angstrom": [10.5, 10.5, 28.0], "elements": "O O O O O O O O O Si O O Si Si O Si Si Si O O O O O O O Si O O O O O Si O O O O O O O O O O Si Si Si O Si O O O Si O O O Si Si O O Si Si Si O Si O Si Si O O Si O Si Si O Hf O O Hf Hf Hf O O Hf Hf O O O O Hf O O O O Hf Hf Hf Hf Hf O O O O Hf Hf O O O Hf O Hf O O O Hf Hf O O Hf O O Hf O Hf O O O Hf Hf O O O O O O Hf O O O O O O O O O O O O O O Nb O Nb O O Nb O Nb O O", "tags": "01101110110101000101001000100111001000011100110111111101000100000100111121112212122111121122111111222112222212221121222222121221111122122212111111111111111111", "positions_angstrom": [[2.528, 2.356, 7.694], [3.465, 8.843, 9.83], [9.517, 0.736, 10.398], [9.384, 2.866, 5.421], [4.369, 0.197, 11.204], [2.553, 4.922, 12.645], [1.276, 7.793, 13.017], [5.701, 1.542, 8.079], [8.019, 1.973, 8.799], [3.114, 7.325, 9.463], [9.777, 0.232, 5.691], [2.474, 6.664, 10.798], [1.121, 2.605, 8.468], [10.355, 1.824, 13.856], [4.651, 5.591, 5.151], [5.046, 5.304, 8.306], [5.757, 1.38, 6.466], [8.687, 0.446, 9.064], [10.267, 6.33, 7.507], [10.0, 3.188, 14.77], [6.161, 8.542, 7.809], [0.676, 4.146, 8.311], [5.863, 0.902, 13.14], [8.3, 8.687, 6.139], [2.06, 7.514, 8.292], [2.782, 2.344, 6.075], [6.182, 2.061, 10.698], [6.246, 7.569, 5.366], [6.214, 5.723, 7.274], [7.372, 10.126, 9.483], [10.039, 7.623, 10.981], [8.801, 6.68, 10.496], [2.756, 3.814, 5.387], [6.211, 10.37, 5.992], [7.818, 6.232, 11.684], [10.495, 1.789, 7.626], [9.468, 9.701, 8.145], [2.093, 6.323, 5.982], [4.251, 1.66, 5.853], [5.891, 8.494, 10.595], [1.262, 1.864, 9.927], [4.056, 8.267, 12.376], [6.706, 8.83, 6.312], [8.045, 3.649, 6.008], [4.482, 9.116, 11.048], [0.479, 2.001, 12.363], [3.29, 5.213, 5.97], [7.946, 7.479, 9.385], [9.355, 8.636, 13.263], [4.502, 6.485, 9.248], [5.164, 1.456, 11.779], [5.815, 4.003, 9.032], [7.815, 4.025, 13.14], [8.764, 6.158, 16.887], [1.117, 7.121, 7.021], [5.48, 1.338, 14.676], [1.428, 1.684, 5.426], [7.371, 4.934, 5.179], [9.78, 4.975, 8.273], [0.44, 1.009, 11.077], [6.162, 5.963, 5.668], [6.855, 2.518, 6.031], [9.676, 9.382, 6.574], [8.59, 4.231, 7.447], [10.389, 1.69, 5.995], [6.831, 8.632, 9.29], [3.717, 4.89, 7.5], [0.492, 8.458, 6.329], [7.023, 5.37, 12.793], [9.336, 5.33, 9.776], [6.462, 2.474, 9.15], [0.052, 8.591, 12.195], [3.549, 9.172, 22.849], [2.426, 1.68, 15.759], [3.161, 8.075, 18.618], [0.178, 7.997, 18.322], [1.8, 2.771, 22.418], [1.8, 8.02, 22.416], [10.033, 4.763, 16.175], [7.052, 6.731, 22.785], [2.937, 3.332, 14.787], [3.549, 5.356, 21.318], [5.3, 8.019, 22.417], [1.934, 10.243, 16.816], [7.927, 3.788, 16.333], [4.04, 6.223, 14.191], [1.289, 5.188, 17.13], [0.054, 0.106, 21.318], [0.092, 5.526, 19.292], [5.154, 3.191, 17.663], [0.048, 3.922, 22.842], [5.299, 9.486, 21.029], [0.078, 9.805, 17.426], [3.676, 9.578, 17.567], [5.499, 1.466, 18.75], [8.755, 7.526, 14.798], [8.953, 1.761, 18.78], [5.603, 2.99, 14.54], [0.051, 6.732, 22.785], [3.551, 1.482, 22.791], [1.801, 4.236, 21.027], [1.798, 6.706, 18.713], [8.837, 6.92, 18.721], [8.802, 9.49, 21.025], [1.802, 1.509, 20.837], [8.803, 6.761, 20.831], [8.8, 2.769, 22.411], [0.051, 9.174, 22.843], [7.42, 9.832, 16.928], [7.047, 3.92, 22.838], [5.297, 1.507, 20.831], [7.051, 1.48, 22.782], [7.847, 2.703, 14.578], [1.543, 3.763, 18.652], [5.3, 6.758, 20.833], [6.853, 8.365, 15.56], [5.298, 2.77, 22.412], [8.799, 4.239, 21.024], [8.806, 1.51, 20.829], [0.05, 5.355, 21.316], [1.803, 6.758, 20.833], [7.05, 0.104, 21.316], [10.426, 0.307, 19.166], [3.55, 3.923, 22.844], [0.767, 9.974, 11.645], [7.049, 5.356, 21.316], [3.55, 0.105, 21.322], [10.164, 3.198, 18.049], [9.338, 8.934, 16.078], [10.052, 6.046, 14.699], [4.106, 0.75, 15.255], [3.782, 0.393, 19.137], [1.803, 9.484, 21.025], [8.801, 8.022, 22.413], [7.208, 0.433, 19.127], [3.55, 6.731, 22.788], [0.05, 1.481, 22.788], [5.298, 4.237, 21.022], [8.992, 0.669, 17.09], [7.051, 9.172, 22.842], [7.257, 2.909, 18.862], [5.49, 4.963, 12.458], [3.022, 5.148, 19.127], [7.217, 5.526, 19.066], [5.514, 10.391, 17.381], [6.825, 1.038, 15.522], [4.208, 8.249, 16.052], [4.059, 2.567, 12.231], [6.646, 4.326, 17.675], [0.881, 0.994, 14.763], [5.386, 7.045, 15.378], [6.992, 6.39, 14.099], [8.867, 1.245, 13.72], [2.802, 6.831, 12.65], [5.649, 5.781, 16.665], [4.018, 4.033, 13.407], [2.362, 2.424, 17.554], [7.806, 8.489, 18.313]]}, "structure_after_r2SCAN": {"cell_angstrom": [10.5, 10.5, 28.0], "elements": "O O O O O O O O O Si O O Si Si O Si Si Si O O O O O O O Si O O O O O Si O O O O O O O O O O Si Si Si O Si O O O Si O O O Si Si O O Si Si Si O Si O Si Si O O Si O Si Si O Hf O O Hf Hf Hf O O Hf Hf O O O O Hf O O O O Hf Hf Hf Hf Hf O O O O Hf Hf O O O Hf O Hf O O O Hf Hf O O Hf O O Hf O Hf O O O Hf Hf O O O O O O Hf O O O O O O O O O O O O O O Nb O Nb O O Nb O Nb O O", "tags": "01101110110101000101001000100111001000011100110111111101000100000100111121112212122111121122111111222112222212221121222222121221111122122212111111111111111111", "positions_angstrom": [[2.528, 2.356, 7.694], [3.533, 8.929, 9.684], [9.531, 0.779, 10.389], [9.384, 2.866, 5.421], [4.39, 0.372, 11.008], [2.707, 5.136, 12.641], [1.301, 7.953, 13.059], [5.701, 1.542, 8.079], [8.036, 1.986, 8.757], [3.144, 7.39, 9.445], [9.777, 0.232, 5.691], [2.518, 6.86, 10.835], [1.121, 2.605, 8.468], [10.462, 2.108, 13.873], [4.651, 5.591, 5.151], [5.046, 5.304, 8.306], [5.757, 1.38, 6.466], [8.708, 0.47, 9.055], [10.267, 6.33, 7.507], [10.154, 3.452, 14.835], [6.161, 8.542, 7.809], [0.676, 4.146, 8.311], [5.743, 0.896, 13.125], [8.3, 8.687, 6.139], [2.06, 7.514, 8.292], [2.782, 2.344, 6.075], [6.28, 2.124, 10.714], [6.246, 7.569, 5.366], [6.214, 5.723, 7.274], [7.383, 10.164, 9.458], [10.1, 7.754, 10.978], [8.883, 6.778, 10.496], [2.756, 3.814, 5.387], [6.211, 10.37, 5.992], [7.935, 6.381, 11.722], [10.495, 1.789, 7.626], [9.468, 9.701, 8.145], [2.093, 6.323, 5.982], [4.251, 1.66, 5.853], [5.889, 8.571, 10.582], [1.275, 1.904, 9.927], [4.005, 8.56, 12.308], [6.706, 8.83, 6.312], [8.045, 3.649, 6.008], [4.486, 9.281, 10.932], [0.454, 2.196, 12.316], [3.29, 5.213, 5.97], [7.976, 7.535, 9.396], [9.376, 8.807, 13.265], [4.502, 6.491, 9.245], [5.183, 1.552, 11.743], [5.813, 4.001, 9.017], [7.96, 4.297, 13.313], [8.866, 6.46, 16.963], [1.117, 7.121, 7.021], [5.565, 1.479, 14.644], [1.428, 1.684, 5.426], [7.371, 4.934, 5.179], [9.78, 4.975, 8.273], [0.429, 1.119, 11.101], [6.162, 5.963, 5.668], [6.855, 2.518, 6.031], [9.676, 9.382, 6.574], [8.59, 4.231, 7.447], [10.389, 1.69, 5.995], [6.845, 8.666, 9.284], [3.717, 4.89, 7.5], [0.492, 8.458, 6.329], [7.162, 5.616, 12.901], [9.371, 5.401, 9.775], [6.485, 2.48, 9.137], [0.083, 8.722, 12.214], [3.664, 9.578, 22.926], [2.541, 2.002, 15.799], [3.259, 8.476, 18.681], [0.293, 8.354, 18.385], [1.915, 3.177, 22.496], [1.916, 8.426, 22.493], [10.134, 5.057, 16.234], [7.167, 7.137, 22.862], [3.159, 3.61, 14.81], [3.664, 5.762, 21.395], [5.415, 8.425, 22.494], [2.014, 10.626, 16.903], [8.04, 4.071, 16.409], [4.145, 6.574, 14.186], [1.375, 5.546, 17.185], [0.169, 0.512, 21.395], [0.206, 5.912, 19.363], [5.299, 3.535, 17.702], [0.163, 4.328, 22.919], [5.414, 9.892, 21.106], [0.163, 10.152, 17.506], [3.778, 9.965, 17.623], [5.611, 1.833, 18.835], [8.845, 7.814, 14.902], [9.052, 2.118, 18.856], [5.758, 3.11, 14.431], [0.166, 7.138, 22.862], [3.666, 1.888, 22.868], [1.916, 4.641, 21.104], [1.919, 7.088, 18.79], [8.976, 7.252, 18.795], [8.918, 9.896, 21.102], [1.917, 1.915, 20.914], [8.918, 7.167, 20.908], [8.915, 3.175, 22.488], [0.166, 9.58, 22.92], [7.524, 10.152, 16.989], [7.162, 4.326, 22.915], [5.412, 1.913, 20.908], [7.166, 1.886, 22.859], [7.94, 2.931, 14.704], [1.65, 4.144, 18.704], [5.415, 7.164, 20.91], [6.955, 8.647, 15.656], [5.414, 3.176, 22.489], [8.915, 4.645, 21.101], [8.921, 1.916, 20.906], [0.165, 5.761, 21.394], [1.918, 7.163, 20.91], [7.166, 0.51, 21.393], [10.521, 0.682, 19.231], [3.665, 4.329, 22.921], [0.796, 10.117, 11.697], [7.164, 5.762, 21.393], [3.665, 0.511, 21.399], [10.263, 3.564, 18.133], [9.471, 9.269, 16.11], [10.136, 6.33, 14.765], [4.208, 1.011, 15.372], [3.886, 0.781, 19.196], [1.918, 9.89, 21.102], [8.917, 8.428, 22.49], [7.322, 0.814, 19.217], [3.665, 7.136, 22.865], [0.166, 1.887, 22.865], [5.413, 4.643, 21.099], [9.067, 1.028, 17.15], [7.166, 9.578, 22.919], [7.365, 3.292, 18.967], [5.639, 5.181, 12.531], [3.13, 5.53, 19.19], [7.325, 5.901, 19.138], [5.645, 10.738, 17.48], [6.926, 1.19, 15.465], [4.324, 8.564, 16.14], [4.143, 2.733, 12.18], [6.779, 4.684, 17.755], [1.076, 1.31, 14.698], [5.467, 7.356, 15.427], [7.094, 6.689, 14.15], [8.977, 1.509, 13.816], [2.872, 7.068, 12.685], [5.756, 6.085, 16.704], [4.159, 4.212, 13.345], [2.444, 2.823, 17.563], [8.002, 8.858, 18.387]]}, "run_times": ["melt and quench of 2 cells with the learned potential PET-MAD, 64 runs (158 atoms): 1,985 to 5,702 s each on 4 vCPUs (AMD EPYC, Intel Xeon).", "r²SCAN relaxation, 128 runs (158 atoms): 85 to 743 s each on 16 vCPUs (AMD EPYC, Intel Xeon).", "HSE06 single point, 4 runs (158 atoms): 402 to 542 s each on 16 vCPUs (AMD EPYC)."]}